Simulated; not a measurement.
{"formula": "C16H18Br2Sn", "space_group": "P2_1", "property": "orbital make-up of the electronic states", "method": {"name": "r²SCAN+rVV10, with Löwdin's projections of the states", "program": "our DFT code", "known_error": "In our tests on 61 crystals, our DFT code and VASP agreed within 0.05 eV on a centre and 1 point on a share nine times in ten, but another choice of orbitals often changes a share by 10 to 60% of itself, and typically moves a centre by 0.1 eV, or by 0.3 for an early metal's d and 0.7 for a metal's p."}, "notes": ["Our DFT code projects the states on free atoms' orbitals, made orthogonal by Löwdin's method, and our own script averages over energy, so counts and shares are approximate.", "A shell's centre is the mean energy of the middle 80% of its filled states, over all its element's atoms, and its marks are the means around their 10% and 90% points. Its count includes its share of the bonds, so a formally empty shell has one too.", "The shares of the highest filled and the lowest empty state are means over any states that are degenerate with them. Those within 0.3 eV can differ, since a flatter band nearby can outweigh that state.", "The rest of the states lies in shells that aren't named, such as most elements' outer s, or in no orbital, as between the atoms.", "These states are calculated without spin–orbit coupling, which would split Br 4p and Sn 5p.", "The remaining notes are on the crystal's structure and ground state.", "In a crystal of molecules, the gap in r²SCAN+rVV10 was typically 35 to 45% narrower than by G₀W₀ in our tests."], "structure": {"cell": {"a": 9.305, "b": 9.309, "c": 9.43, "beta": 92.46}, "sites": [["Sn", "2a", 0.2309, -0.001, 0.147], ["C", "2a", 0.1143, 0.372, 0.4188], ["C", "2a", 0.1273, 0.1856, 0.2297], ["C", "2a", 0.1357, 0.1158, 0.4853], ["C", "2a", 0.1836, 0.2285, 0.3796], ["C", "2a", 0.2502, 0.4172, 0.8861], ["C", "2a", 0.3137, 0.5377, 0.9495], ["C", "2a", 0.3334, 0.321, 0.812], ["C", "2a", 0.3467, 0.2447, 0.3783], ["C", "2a", 0.3538, 0.7709, 0.6411], ["C", "2a", 0.4061, 0.3493, 0.2914], ["C", "2a", 0.411, 0.6671, 0.5542], ["C", "2a", 0.4406, 0.1542, 0.4553], ["C", "2a", 0.4461, 0.8622, 0.7184], ["C", "2a", 0.4556, 0.9633, 0.1325], ["C", "2a", 0.4609, 0.5609, 0.9403], ["C", "2a", 0.4804, 0.3438, 0.802], ["H", "2a", -0.0025, 0.3606, 0.4179], ["H", "2a", 0.0118, 0.1629, 0.2257], ["H", "2a", 0.0187, 0.1074, 0.478], ["H", "2a", 0.1396, 0.4577, 0.345], ["H", "2a", 0.1467, 0.2692, 0.1513], ["H", "2a", 0.1359, 0.3976, 0.8942], ["H", "2a", 0.1511, 0.4041, 0.5259], ["H", "2a", 0.1666, 0.1456, 0.5942], ["H", "2a", 0.1794, 0.0092, 0.4651], ["H", "2a", 0.2384, 0.7804, 0.6502], ["H", "2a", 0.2489, 0.6136, 0.0064], ["H", "2a", 0.284, 0.2267, 0.7634], ["H", "2a", 0.3364, 0.4211, 0.2292], ["H", "2a", 0.3408, 0.5948, 0.4935], ["H", "2a", 0.3994, 0.0712, 0.5232], ["H", "2a", 0.4027, 0.9427, 0.7878], ["H", "2a", 0.456, 0.7681, 0.2564], ["H", "2a", 0.4911, 0.1557, 0.0102], ["Br", "2a", 0.1152, 0.9815, 0.9004], ["Br", "2a", 0.1369, 0.7748, 0.2604]], "relaxed_in": "r²SCAN+rVV10", "starting_structure": "a measured one from the Crystallography Open Database"}, "values": {"filled_shells": {"Sn 5s": {"electrons_per_atom": 1.2, "centre_eV": -6.96, "lower_mark_eV": -13.3, "upper_mark_eV": -3.5}, "Sn 5p": {"electrons_per_atom": 1.8, "centre_eV": null, "lower_mark_eV": null, "upper_mark_eV": -1.3}, "C 2p": {"electrons_per_atom": 3.2, "centre_eV": null, "lower_mark_eV": null, "upper_mark_eV": -0.5}, "H 1s": {"electrons_per_atom": 0.7, "centre_eV": -5.05, "lower_mark_eV": -10.4, "upper_mark_eV": -2.2}, "Br 4p": {"electrons_per_atom": 5.4, "centre_eV": -1.46, "lower_mark_eV": -3.3, "upper_mark_eV": -0.6}}, "shares_within_0.3_eV_of_the_valence_band_top_percent": {"C 2p": 96, "Br 4p": 2, "H 1s": 1, "the rest": 1}, "shares_within_0.3_eV_of_the_conduction_band_bottom_percent": {"C 2p": 39, "Br 4p": 16, "Sn 5p": 16, "Sn 5s": 16, "H 1s": 2, "the rest": 10}, "shares_of_the_highest_filled_state_percent": {"C 2p": 94, "Br 4p": 4, "H 1s": 1, "the rest": 1}, "shares_of_the_lowest_empty_state_percent": {"Sn 5s": 26, "C 2p": 22, "Br 4p": 18, "Sn 5p": 11, "H 1s": 7, "the rest": 16}}, "ground_state": {"method": "r²SCAN+rVV10", "program": "our DFT code", "energy_above_hull_meV_per_atom": 138, "magnetic_order": "none"}, "notes_on_the_results": {"notes": ["Part of Sn 5p lies far down, among the s bands, which pull its lower mark down to −13.8 eV, and can pull its centre too, which comes out at −4.26 eV, so neither is given as a value.", "Part of C 2p lies far down, among the s bands, which pull its lower mark down to −10.4 eV, and can pull its centre too, which comes out at −4.25 eV, so neither is given as a value.", "Energies are from the valence-band top, and states are counted down to −12 eV, or −17 for Sn 5s, Sn 5p, C 2p and Br 4p. A shell may have gaps between its marks, so its centre is a mean and needn't be a level. Weight in a distant band can pull a mark far out, and the centre too."]}, "run_times": {"this_property": ["Our DFT code, r²SCAN+rVV10 single point with density of states (74 atoms, 3×3×3 k-mesh, 6×6×6 k-mesh for the density of states): 6.1 min on 16 vCPUs (Intel Xeon)."]}}